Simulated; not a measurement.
{"formula": "SrIn2O4", "space_group": "Pnma", "property": "point defect", "of": {"defect": "O vacancy", "site": ["O", "4c", 0.4773, 0.25, 0.2828]}, "method": {"name": "r²SCAN supercell at one k-point, searched from several starting structures in PBEsol, corrected for its size, and set against HSE06's band edges, with the energies of the states that are stable or nearly so from a larger supercell of 168 atoms", "program": "VASP 6.6.1, with our DFT code for the band edges and the permittivity, and pydefect 0.10.1 for the correction", "known_error": "Seven anion vacancies' levels were 0.6 eV from measured ones on average; formation energies were 0.5 eV off for Schottky and Frenkel pairs, nearly all in halides, and a like calculation of neutral oxygen vacancies was 0.8 eV off; those tests had no larger supercell."}, "notes": ["The remaining notes are on the crystal's structure and ground state.", "The gap in r²SCAN is typically 20 to 30% too narrow, by our tests."], "caution": "Some of these results are doubtful; see the notes after them.", "values": {"host_band_gap_eV": 3.46, "stable_charges": [2, 1, 0], "further_charges_may_be_stable": true, "transition_levels": [{"charges": "+2/+1", "above_valence_band_eV": 2.54, "below_conduction_band_eV": 0.92}, {"charges": "+1/0", "above_valence_band_eV": 2.75, "below_conduction_band_eV": 0.71}], "formation_energy_with_fermi_level_at_valence_band_top_eV": {"+2": -3.88, "+1": -1.34, "0": 1.41}, "formation_energy_with_fermi_level_in_mid_gap_eV": -0.41, "growth_for_these_energies": {"favours_the_defect": "most", "chemical_potentials_from_elements_at_0_K_eV": {"O": -3.25}, "in_equilibrium_with": ["elemental In", "solid SrO from the Materials Project"]}, "opposite_growth": {"chemical_potentials_from_elements_at_0_K_eV": {"O": -1.1}, "in_equilibrium_with": ["O₂ gas at 1000 K and 1 bar"], "adds_to_formation_energy_eV": 2.15}, "unpaired_electrons": {"+2": 0, "+1": 1, "0": 0}, "capture_of_a_carrier": {"charge_before": 1, "captures": "hole", "zero_phonon_line_eV": 2.54, "relaxation_energy_eV": 0.82, "mean_phonon_energy_meV": 42, "huang_rhys_factor": 19.7, "classical_barrier_to_nonradiative_capture_eV": 0.89, "emission_peak_if_radiative_eV": 1.71, "emission_width_at_300_K_eV": 0.53}}, "structure": {"cell": {"a": 9.85, "b": 3.276, "c": 11.531}, "sites": [["Sr", "4c", 0.2442, 0.25, 0.1526], ["In", "4c", 0.0695, 0.25, 0.3887], ["In", "4c", 0.0812, 0.25, 0.8939], ["O", "4c", 0.0805, 0.25, 0.5745], ["O", "4c", 0.2933, 0.25, 0.8334], ["O", "4c", 0.3792, 0.25, 0.5211], ["O", "4c", 0.4773, 0.25, 0.2828]], "relaxed_in": "r²SCAN", "starting_structure": "a measured one from the Crystallography Open Database"}, "ground_state": {"method": "r²SCAN", "program": "our DFT code", "energy_above_hull_meV_per_atom": 0, "magnetic_order": "none"}, "notes_on_the_results": {"notes": ["Charges from +2 to 0 were calculated, in a supercell of 84 atoms whose images lie 9.8 Å apart. There, at one mean-value k-point, away from Γ, VASP relaxed 18 defect structures with PBEsol, and then, with r²SCAN, the best at each charge that the defect held. A relaxation stops, often at its first step in the second functional, once it is predicted to gain under 4 meV more in the first or 8 meV in the second, and that gain is counted. One that runs out of steps may have up to 50 meV left. The size correction (after Kumagai and Oba) uses a static permittivity of 12.5 to 14.5 by axis. Each of three sites of O had its own search through the charges. The numbers here are for the site O4, on which the defect costs least in r²SCAN, to within 0.1 eV, in mid-gap. Of the four sites that O has, only three were calculated.", "Aligned by the mean electrostatic potential, HSE06's valence-band top lies 0.72 eV below r²SCAN's, and its conduction-band bottom 0.15 eV above r²SCAN's, whose gap is 2.60 eV with the supercell's settings. Unless it is said below, a deep level stays put while those edges move, so its depth changes by that edge's shift.", "With r²SCAN, VASP also relaxed the states that are stable or nearly so in a larger supercell, of 168 atoms whose images lie 13.9 Å apart, and corrected them likewise. That changed their energies by +0.02 eV at +2, +0.01 eV at +1 and +0.02 eV at 0. The results include those changes, while the structures, the relaxation that follows a capture and any other state's energy are the first cell's. Counting from the valence-band top, the first cell alone gave (+2/+1) at 2.55 eV; (+1/0) at 2.75 eV.", "At a charge of +2, its 3 nearest In (at first 2.16 Å away) move about 0.2 Å outwards. At a charge of +1, with one unpaired electron and 41% of the atoms' spin on one O and three In, its 3 nearest In (at first 2.16 Å away) move about 0.05 Å outwards. At a charge of 0, its 3 nearest In (at first 2.16 Å away) move about 0.1 Å inwards.", "At a charge of +1 the defect can capture a hole from the valence-band top, which frees 2.54 eV. The atoms then move, by 3.3 amu^½ Å in mass-weighted distance, and give 0.82 eV to phonons, so the emission peaks at 1.71 eV. Of that relaxation, 0.29 eV is the correction for the cell's size, mostly for the ions' polarisation beyond it. The motion and its forces are only those within the cell. By the forces that set off that motion, the phonons' mean energy is 42 meV, and so the Huang–Rhys factor is 20. That makes the band 0.44 eV wide at half its height in the cold, and 0.53 eV at 300 K. The two states' parabolas cross 0.89 eV up, which is the classical barrier to capture without light. Any error in HSE06's gap passes into these energies. Stiff modes rule the phonons' mean energy, so the Huang–Rhys factor is a lower bound. The hole is taken from its band's edge, though by this method it first traps itself in this crystal, by 0.47 eV, which would lower the zero-phonon line by as much. In our tests in GaN, this method's emission peaks were 0.15 to 0.9 eV too low.", "No run was made at a negative charge, since the search stops where PBEsol shows no level of the defect's own for more electrons, so such a state isn't ruled out.", "The levels on the other sites are only for information, and are from r²SCAN's energies in the first supercell, counted from HSE06's valence-band top. On O1 it costs 0.04 eV more in mid-gap, and has (+2/+1) at 2.57 eV; (+1/0) at 2.81 eV. On O2 it costs 0.86 eV more in mid-gap, and has (+2/+1) at 2.13 eV; (+1/0) at 2.47 eV.", "O₂ is taken as no richer than at 1000 K and 1 bar, and all else is at 0 K. With the Fermi level less than 1.94 eV above the valence-band top its energy is below zero, so it would form until it had pushed the Fermi level back.", "The charge +1 is stable by only 0.11 eV, which is within this method's error, so it may not be stable at all. An element's sites are numbered in the order in which the structure lists them. HSE06 often makes so wide a gap too narrow, by a few tenths of an eV or, in the widest, by over 2 eV, so levels may lie further from one edge or both than is given, and one just inside the true gap may be missed. The edges' error also passes into the formation energies of charged states, and of those with a shallow or localised carrier."]}, "run_times": {"this_property": ["Our DFT code, r²SCAN single point (28 atoms, 24 k-points): 14 s on 4 vCPUs (Intel Xeon 6975P-C).", "Our DFT code, HSE06 single point with band energies (28 atoms, 24 k-points, bands at 7 k-points): 2.5 min on 16 vCPUs (AMD EPYC).", "Our DFT code, r²SCAN single point with band energies (28 atoms, 81 k-points, bands at 4 k-points): 41 s on 4 vCPUs (Intel Xeon Platinum 8259CL).", "Our DFT code, r²SCAN DFPT Γ-point phonons, permittivity and Born charges with their ground state (28 atoms, 48 k-points, further k-points of its own for the field's response): 22 min on 4 vCPUs (Intel Xeon Platinum 8259CL).", "pydefect, finite-size charge corrections, 22 runs: 2 to 3 s each on 4 vCPUs (AMD EPYC), summing to 58 s.", "Its runs, timed or not, include those on the perfect crystal, and any on an element, but not those behind its hull of competing phases."]}}